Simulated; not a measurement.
{"formula": "Y6Rh5Pd", "space_group": "Cmmm", "property": "electric field gradients and quadrupole couplings", "method": {"name": "r²SCAN", "program": "dft", "known_error": "In our tests on 74 crystals, 83 quadrupole couplings of various elements lay typically 10% from the measured ones, and within 25% four times in five, though small ones can be far off."}, "caution": "Some of these results are doubtful; see the notes after them.", "structure": {"cell": {"a": 4.85, "b": 14.559, "c": 6.854}, "sites": [["Y", "4k", 0, 0, 0.2468], ["Y", "8n", 0, 0.3318, 0.2492], ["Rh", "2b", 0.5, 0, 0], ["Rh", "4i", 0, 0.1666, 0], ["Rh", "4j", 0, 0.1662, 0.5], ["Pd", "2c", 0.5, 0, 0.5]], "relaxed_in": "r²SCAN", "starting_structure": "a calculated one from the Alexandria database"}, "values": {"sites": null}, "ground_state": {"method": "r²SCAN", "program": "dft", "energy_above_hull_meV_per_atom": 7, "magnetic_order": "none"}, "notes_on_the_results": {"notes": ["The gradients are for atoms at rest. Vzz is the tensor's principal value of largest size, in 10²¹ V/m², and η its asymmetry. C_Q is the size of eQVzz/h, for ¹⁰⁵Pd, which has spin 5/2 and Q = +660 mb (Stone, IAEA, INDC(NDS)-0833, 2021). A site's number counts its element's sites in the structure's order. None is given as a value, since a gradient at Pd didn't settle.", "The gradient at Pd didn't settle, since its Vzz of about −0.53 changes by 0.18 on a coarser mesh of k-points.", "Vzz at other sites: Y1 +0.93 (with η = 0.92, so of unsure sign), Y2 +0.54 (with η = 0.87, so of unsure sign), Rh1 +1.39, Rh2 −0.52, Rh3 −0.73. Vzz at Rh2 and Rh3 is unsure, since it changes much with the k-points.", "At another element's site that isn't called unsure, a coarser mesh of k-points may change the gradient by up to a quarter, or by 0.04 × 10²¹ V/m² where it is small."]}, "run_times": {"this_property": ["r²SCAN single point with electric field gradients, 2 runs (12 atoms): 12 s (420 k-points) and 22 s (900 k-points) on 16 vCPUs (AMD EPYC)."]}}